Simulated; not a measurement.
{"formula": "YCo2Sn2", "space_group": "P2_1/m", "property": "magnetic ground state among collinear orders", "method": {"name": "r²SCAN", "program": "dft", "known_error": "On metals of V to Ni other than oxides and halides in our tests, it told rightly whether a magnet has a net moment or is an antiferromagnet in 82 of 96, made strong magnets' net moments 14% too large on average, and gave moments to 13 of 22 that have no magnetic order. Its competing phases and elements may have used any of our builds. Put on one zero, their energies agreed within 0.13 meV per atom in nine of ten, but about one magnetic run in fifty ended in another state."}, "notes": ["The moments are spins alone, and a site's is that within a sphere whose radius is about 0.4 of its atom's shortest bond.", "A label such as Co1 counts that element's sites, in the structure's order.", "The values with spin–orbit coupling rest on a further run, with no atom moved and the spins started along c. All the others leave it out.", "r²SCAN puts the magnetic metals Cr, Fe and Co too low in energy beside many of their compounds, so one that has been made can seem unstable, most of all where that element is among its competing phases.", "Plain r²SCAN's moments in the antiferromagnetic metals that we tested were about right where the measured ones are large, but 1 to 2 μB too high where those are about 2 μB or less. Plain r²SCAN also gives moments, small or large, to many metals that have no magnetic order."], "caution": "Some of these results are doubtful; see the notes after them.", "structure": {"cell": {"a": 4.434, "b": 4.223, "c": 10.366, "beta": 95.54}, "sites": [["Y", "2e", 0.1977, 0.25, 0.2548], ["Co", "2e", 0.28, 0.25, 0.6348], ["Co", "2e", 0.8792, 0.25, 0.002], ["Sn", "2e", 0.3402, 0.25, 0.8747], ["Sn", "2e", 0.7506, 0.25, 0.5033]], "relaxed_in": "r²SCAN", "starting_structure": "a calculated one from the Alexandria database"}, "values": {"magnetic_order": "antiferromagnetic", "kind_of_order_is_decided_in_this_method": true, "net_moment_μB_per_formula_unit": 0.0, "site_moments_μB": {"Y": [0.06, -0.06], "Co1": [0.88, -0.88], "Co2": [1.63, -1.63]}, "with_spin_orbit": {"sizes_of_spin_moments_μB": {"Co": {"from": 0.88, "to": 1.62}}}, "without_it_on_the_same_k_points": {"sizes_of_spin_moments_μB": {"Co": {"from": 0.88, "to": 1.62}}}, "list_of_orders": [{"order": "the ground state's order (spins opposed in none of the Co2–Co2 pairs at 2.37 Å, all at 3.98 Å, none of the Co1–Co1 pairs at 4.07 Å, half of the Co1–Co2 pairs at 4.35 Å and none at 6.56 Å)", "energy_meV_per_magnetic_atom": -17.5}, {"order": "spins opposed in none of the Co2–Co2 pairs at 2.37 Å, all at 3.98 Å, all of the Co1–Co1 pairs at 4.07 Å, half of the Co1–Co2 pairs at 4.35 Å and none at 6.56 Å", "energy_meV_per_magnetic_atom": -11.4}, {"order": "parallel spins on Co2 with Co1 opposed (0.4 to 1.6 μB on Co)", "energy_meV_per_magnetic_atom": 0}, {"order": "spins opposed in all of the Co2–Co2 pairs at 2.37 Å, none at 3.98 Å, all of the Co1–Co1 pairs at 4.07 Å, half of the Co1–Co2 pairs at 4.35 Å and none at 6.56 Å (0.6 μB on Co)", "energy_meV_per_magnetic_atom": 115}]}, "ground_state": {"method": "r²SCAN", "program": "dft", "energy_above_hull_meV_per_atom": 161}, "notes_on_the_results": {"notes": ["By their coarse meshes of k-points, the list's energies can be several meV off.", "Spins are parallel out to 2.37 Å, and opposed in all of the Co2–Co2 pairs at 3.97 Å and in half of the Co1–Co1 pairs at 4.14 Å.", "This is the lowest state found from 25 collinear starts. The list's distances and energies, per Co, are from rougher runs with fewer k-points, on the structure relaxed from parallel spins. With the two compared states relaxed and with the full k-points, this state lies 21 meV per Co below the state whose large Co spins are parallel. The list leaves out further states, from +5.2 up."]}}